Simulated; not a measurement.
{"property": "capture of carriers at a defect's level", "host": "α-quartz SiO₂", "formula": "SiO2", "space_group": "P3_221", "defect": "N on a site of O next to P on a site of Si", "symbol": "N_O–P_Si", "level": "(-1/-2)", "method": "Every value is calculated by DFT, and not measured, in our plane-wave PAW DFT code. Each is under its method's name: the screened hybrid HSE06; DD-r²SCAN, which is r²SCAN with a share of 1/ε∞ = 0.417 of unscreened exact exchange; the middle-range hybrid HISS; or plain r²SCAN, whose gap is too narrow. The cell has 144 sites, on r²SCAN's lattice, with one mean-value k-point and smooth cutoffs centred on 510 eV (HSE06 and HISS) and 540 eV (DD-r²SCAN and r²SCAN). Each charge's start came from a search of many sites, shapes and spins in r²SCAN and HSE06, on an earlier build. HSE06 relaxed those starts. To find two states that a downhill path joins, one charge's structure is then given the other charge and relaxed. Each method relaxed both states at those spins, and followed each along the line through the minima, with closed shells kept unpolarised. Lower electronic states were searched for at both minima's structures, and not at the other points. The points take a looser SCF tolerance than the default, which moved a test's energy by under 0.2 meV. Where the carrier leaves its orbital on the defect, the difference of the two curves is extended as a straight line. Levels have Kumagai and Oba's correction (Phys. Rev. B 89, 195205), and count from that method's own band edges. The ions beyond the cell are added, as a second vibration that a point charge displaces, to the relaxation energies, Huang–Rhys factors, light, barriers and cross-sections. Cross-sections follow Alkauskas, Yan and Van de Walle (Phys. Rev. B 90, 075202), on each method's anharmonic curves. All take HSE06's electron–phonon coupling with the bands within 26 meV of the edge, uncorrected for the cell's charge, and a point charge's Sommerfeld factor at HSE06's harmonic mean mass. That analysis is by our own code. There is no spin–orbit coupling, dispersion term, vibrational entropy or narrowing of the gap by vibrations.", "lab_check": {"result": "This kind missed most of the marks that were set before it was compared with measurements. Only its levels passed. The figures are HSE06's, mostly for Si, Ge and GaN, and no gate oxide or silicon nitride was checked.", "levels": "Passed in HSE06 and DD-r²SCAN, and missed in the other two. 55 of 57 were found, and missed by 0.13 eV on average (10% of the gap), and by up to 0.67. DD-r²SCAN's missed by 0.13, HISS's by 0.18 and r²SCAN's by 0.28. Differences within a host missed by 0.14 eV, which is 90% of their mean size, though those over 0.2 eV had the right sign in 93% of pairs. The only three in oxides (Ga₂O₃ and ZnO) were all about 0.4 eV too shallow (34 to 71% of their depth). HSE06's gaps of GaN and AlN are 8% too narrow, and the other hybrids' 5 to 16% too wide. Oxides' gaps may be further off.", "relaxation_energies": "Missed. 20 were too large by 0.17 eV on average (53% of the measured mean), as an offset and not a factor, and the other hybrids' were larger still. In GaN about 0.07 eV of that comes from how the measured ones are defined. Changes within a host were good to 28%, and those over 0.1 eV had the right sign in 96% of pairs. Ten phonon energies were 37% too low, largely as they leave out the ions beyond the cell.", "light": "Missed. All 16 energies were too low, by 0.45 eV on average (17%; DD-r²SCAN's missed by 12% and HISS's by 11%) and by up to 1.3 in ZnO, though changes over 0.2 eV within a host all had the right sign. Ten widths in GaN were within 11% on average, but their order was unreliable.", "cross_sections": "Missed badly. 30 of 44 got a value. The 16 that release under three times their relaxation energy were off by a median factor of 10, and by up to 10⁵. The other 14 were off by a median factor of about 6,000, and by up to 10¹⁰ or more, nearly all too low, as were all 7 at attractive centres.", "barriers": "Missed. The cross-sections' own had a value for only 11, which missed by 0.02 eV on average, or as much as their size. Of the 16 classical barriers on the curves, 8 were under 0.1 eV, and the rest were 0.12 to 2.3 eV. So a high barrier or a small cross-section here doesn't show that the real capture is slow."}, "known_error": "A random sample, of 69 levels of 25 defects, was repeated in HSE06 in a cell about twice as large, at one k-point. In gaps over 2 eV the levels moved by 0.3% of the gap on average, the relaxation energies by 1.5% of their mean and the barriers by 5% of theirs. In narrower gaps those were 1.3%, 7% and 27%, the last mostly in a few cases. Cross-sections typically moved under twofold, but at worst by over 10⁵ (in Ge). By the later, fuller set of those repeats, about one in nine distances between the minima, and one in seven Huang–Rhys factors, moved by 10% or more. Searching 26 crossings in all coordinates changed their barriers by about 20% of their mean, and lowered 5 by over 0.1 eV. In a small cell, VASP's HSE06 repeated 172 sums of the two relaxation energies to 0.3% of their mean in the wider gaps, and to 0.5% in the narrower. In one more it ended in another electronic state, and was 55% higher. A barrier that rests on an extended curve is rough. Searching 61 defects again, with three times the random moves, found a lower state at 7 of their 183 stable charges (4%).", "definitions": "Q is the mass-weighted distance along the straight line from the higher charge's minimum (x = 0) to the lower's (x = 1). A charge's relaxation energy is its energy at the other's structure above its own minimum. Its phonon energy is from the cell's curvature along Q about that minimum, and its Huang–Rhys factor counts the phonons in its relaxation. A barrier on the curves is the least classical energy at which the two states meet, with the carrier at its band's edge. Tunnelling or a crossing off the line can make a real activation energy far lower, and a repulsive centre's field adds to it. Marcus's is (released − λ)²/4λ, for the mean relaxation energy λ, where the two are within twofold. A capture is inverted if it releases more than the final charge's relaxation energy. Light's energies are vertical ones, between the level and that band's edge. They're given where they lie in the gap and both charges keep the carrier on the defect, and don't show that it glows. A width is at half height, for a Gaussian. It takes one vibration along the line for all those in the cell, and so is narrower than they would give wherever soft and stiff ones both take part. A cross-section is for direct capture by many phonons alone, into one final structure, and is the coefficient over √(3kT/m), with the density-of-states mass. It leaves out capture through excited or hydrogen-like states, other vibrations, Auger capture and light, so a real one can be far larger. The carrier is taken to be in its band, though many oxides trap holes by themselves. A host's atom between the sites, with an empty site beside it, has sometimes just swung aside by about 1 Å, with its bonds whole. A small v is a vacancy.", "notes_with_values_in_HSE06_unless_they_name_another_method": ["Some of these results are doubtful; see the notes after them."], "band_gap_eV": {"HSE06": 7.82, "DD-r²SCAN": 10.58, "HISS": 8.97, "r²SCAN": 6.61}, "level_above_valence_band_eV": {"HSE06": 5.43, "DD-r²SCAN": 7.33, "HISS": 6.24, "r²SCAN": 4.64}, "distance_between_the_minima_u½Å": {"HSE06": 2.94, "DD-r²SCAN": 2.87, "HISS": 2.97, "r²SCAN": 2.86}, "longest_move_of_an_atom_Å": {"HSE06": 0.28, "DD-r²SCAN": 0.28, "HISS": 0.28, "r²SCAN": 0.27}, "part_of_each_relaxation_energy_from_ions_beyond_the_cell_eV": 0.33, "states": [{"charge": -1, "net_spin_μB": 1, "structure_in_HSE06": "One O lies between the sites, with 2 Si at 1.60 to 1.89 Å. One P lies on a 4-fold site of Si, with 1 N at 1.52 Å and 2 O at 1.59 to 1.60 Å. One N lies on a 2-fold site of O, with 1 P at 1.52 Å and 1 Si at 1.66 Å. A 2-fold site of O is empty, 1.43 Å from the O, 1.71 Å from the P and 2.66 Å from the N. Of the host's other atoms, these have drawn together: Si–Si from 3.06 to 2.50 Å.", "relaxation_energy_eV": {"HSE06": 1.53, "DD-r²SCAN": 1.69, "HISS": 1.67, "r²SCAN": 1.46}, "phonon_energy_meV": {"HSE06": 34, "DD-r²SCAN": 37, "HISS": 35, "r²SCAN": 34}, "Huang_Rhys_factor": {"HSE06": 38.0, "DD-r²SCAN": 39.0, "HISS": 40.0, "r²SCAN": 36.0}}, {"charge": -2, "net_spin_μB": 0, "structure_in_HSE06": "One O lies between the sites, with 2 Si at 1.61 to 1.79 Å. One P lies on a 4-fold site of Si, with 1 N at 1.58 Å and 2 O at 1.68 to 1.70 Å. One N lies on a 2-fold site of O, with 1 P at 1.58 Å and 1 Si at 1.63 Å. A 2-fold site of O is empty, 1.58 Å from the O, 1.47 Å from the P and 2.58 Å from the N. Of the host's other atoms, these have drawn together: Si–Si from 3.06 to 2.50 Å.", "relaxation_energy_eV": {"HSE06": 1.74, "DD-r²SCAN": 1.9, "HISS": 1.88, "r²SCAN": 1.69}, "phonon_energy_meV": {"HSE06": 38, "DD-r²SCAN": 41, "HISS": 40, "r²SCAN": 39}, "Huang_Rhys_factor": {"HSE06": 39.0, "DD-r²SCAN": 41.0, "HISS": 42.0, "r²SCAN": 38.0}}], "electron_capture": {"reaction": "N_O–P_Si(-1) + e⁻ → N_O–P_Si(-2)", "centre": "repulsive", "energy_released_eV": {"HSE06": 2.4, "DD-r²SCAN": 3.25, "HISS": 2.74, "r²SCAN": 1.97}, "barrier_on_the_curves_eV": {"HSE06": 0.06, "r²SCAN": 0.01}, "Marcus's_barrier_eV": {"HSE06": 0.09, "DD-r²SCAN": 0.29, "HISS": 0.13, "r²SCAN": 0.03}, "emitted_light_eV": {"HSE06": 0.65, "DD-r²SCAN": 1.34, "HISS": 0.86, "r²SCAN": 0.28}, "its_width_at_0_K_eV": {"DD-r²SCAN": 0.75}, "absorbed_light_that_frees_the_carrier_eV": {"HSE06": 3.93, "DD-r²SCAN": 4.94, "HISS": 4.41, "r²SCAN": 3.43}, "doubts_on_the_cross_section": "A point charge overstates the repulsion of so heavy or weakly screened a carrier.", "direct_multiphonon_cross_section_at_300_K_cm²": {"HSE06": 2.2e-19, "DD-r²SCAN": 4e-21, "HISS": 9.4e-20, "r²SCAN": 6.7e-19}, "its_range_among_the_hybrids_in_decades": 1.7, "in_HSE06": {"coupling_eV_per_u½Å": 0.05, "coupling_taken_at": "N_O–P_Si(-2)", "Sommerfeld_factor_at_300_K": 3.5e-05, "coefficient_at_300_K_cm³_per_s": 3.6e-12, "cross_section_cm²": {"150 K": 6.9e-21, "450 K": 1.2e-18}, "its_activation_energy_near_300_K_eV": 0.12}}, "hole_capture": {"reaction": "N_O–P_Si(-2) + h⁺ → N_O–P_Si(-1)", "centre": "attractive", "energy_released_eV": {"HSE06": 5.43, "DD-r²SCAN": 7.33, "HISS": 6.24, "r²SCAN": 4.64}, "barrier_rests_on_an_extended_curve_in": "HSE06, DD-r²SCAN and HISS", "barrier_on_the_curves_eV": {"HSE06": "over 2.5", "DD-r²SCAN": "over 2.5", "HISS": "over 2.5", "r²SCAN": "not found, as too few points count"}, "Marcus's_barrier_eV": {"HSE06": 2.19, "DD-r²SCAN": "over 2.5", "HISS": "over 2.5", "r²SCAN": 1.49}, "emitted_light_eV": {"HSE06": 3.89, "DD-r²SCAN": 5.65, "HISS": 4.56, "r²SCAN": 3.17}, "its_width_at_0_K_eV": {"HSE06": 0.65, "DD-r²SCAN": 0.68, "HISS": 0.67, "r²SCAN": 0.63}, "absorbed_light_that_frees_the_carrier_eV": {"HSE06": 7.17, "DD-r²SCAN": 9.24, "HISS": 8.12, "r²SCAN": 6.32}, "doubts_on_the_cross_section": "In HSE06 the capture releases over three times its relaxation energy, where one vibration gives far too little, and other routes usually take over. An attractive centre often captures much faster through its hydrogen-like states.", "direct_multiphonon_cross_section_at_300_K_cm²": {"HSE06": "under 1e-24", "DD-r²SCAN": "under 1e-24", "HISS": "under 1e-24"}, "in_HSE06": {"coupling_eV_per_u½Å": 0.0048, "coupling_taken_at": "N_O–P_Si(-1)", "Sommerfeld_factor_at_300_K": 130.0}}, "agreement_between_methods": {"the_level_lies": {"in the gap's upper half": "HSE06, DD-r²SCAN, HISS and r²SCAN"}, "the_lower_barrier_on_the_curves_is": {"the electron's": "HSE06, DD-r²SCAN and HISS"}, "the_electron's_capture_is": {"inverted": "HSE06, DD-r²SCAN, HISS and r²SCAN"}, "the_hole's_capture_is": {"inverted": "HSE06, DD-r²SCAN, HISS and r²SCAN"}, "range_of_λ_among_the_hybrids_as_percent_of_its_mean": 9}, "atoms_in_HSE06": {"orbital_that_takes_the_carrier": "By Löwdin's projections at x = 0.5 and one k-point, which can make like atoms differ, it has 51% on P1 (mostly p), 17% on N1 (mostly p), 7% on O3 (mostly p) and 7% on O2 (mostly p), and 0% on the half of the atoms that is furthest from the defect.", "bonds_and_near_distances_that_change_most_Å_from_-1_to_-2": ["O2–P1 1.586 → 1.700", "Si3–O1 1.887 → 1.791", "O3–P1 1.596 → 1.683", "P1–N1 1.523 → 1.577", "Si4–O3 1.638 → 1.589", "Si5–O2 1.630 → 1.591"], "columns": "atom | place at x = 0, in Å from the defect's middle | move to x = 1, in Å | moments at x = 0 and 1, in μB | Bader charges likewise", "nearest_atoms": ["O1 | 1.94 -0.46 0.18 | 0.12 0.00 -0.11 | 0.05 0.00 | -1.63 -1.66", "P1 | -0.98 -0.36 -0.10 | 0.17 0.07 0.22 | 0.53 0.00 | 2.95 2.31", "N1 | -1.54 0.95 -0.62 | 0.04 0.03 0.12 | 0.14 0.00 | -2.18 -2.26", "O2 | -0.86 -1.53 -1.17 | 0.05 0.11 0.01 | 0.08 0.00 | -1.62 -1.63", "O3 | -1.89 -1.04 1.03 | -0.11 -0.08 -0.05 | 0.09 0.00 | -1.62 -1.64", "Si1 | 2.00 -0.76 1.75 | -0.04 0.05 -0.10 | 0.02 0.00 | 3.31 3.30", "Si2 | -2.36 1.64 -1.89 | 0.04 -0.06 0.11 | 0.02 0.00 | 3.32 3.30", "Si3 | 3.82 -0.45 0.06 | 0.03 0.02 -0.02 | 0.01 0.00 | 3.33 3.33", "Si4 | -3.33 -0.66 1.71 | -0.02 -0.01 -0.02 | 0.01 0.00 | 3.35 3.34", "Si5 | 0.15 -2.62 -1.84 | -0.04 0.08 0.02 | 0.01 0.00 | 3.35 3.34"]}, "curves_in_HSE06": {"columns": "x | Q in u½Å | the cell's energy in eV above its own minimum, of N_O–P_Si(-1) | of N_O–P_Si(-2). Brackets mark a point that the curve leaves out, as one charge's electrons are changing their state there or before it, and a dash one that wasn't obtained.", "points": ["-1.51 | -4.43 | 2.591 | (6.508)", "-1.10 | -3.22 | 1.394 | (5.053)", "-0.71 | -2.09 | 0.595 | 3.687", "-0.34 | -1.00 | 0.137 | 2.418", "0.00 | 0.00 | 0.000 | 1.409", "0.25 | 0.73 | 0.076 | 0.814", "0.50 | 1.47 | 0.303 | 0.369", "0.75 | 2.20 | 0.681 | 0.094", "1.00 | 2.94 | 1.199 | 0.000", "1.31 | 3.84 | 1.998 | 0.144", "1.63 | 4.78 | 2.982 | 0.599", "1.96 | 5.75 | (4.157) | 1.394", "2.32 | 6.80 | – | 2.588"]}, "host_crystal": {"primitive_cell_Å": ["4.9192 0.0000 0.0000", "-2.4596 4.2602 0.0000", "0.0000 0.0000 5.4160"], "supercell_matrix": [[-2, 1, 0], [-2, -3, 0], [2, 1, 2]], "nearest_image_Å": 13, "means_over_directions_in_r²SCAN": {"optical_permittivity": 2.4, "static_permittivity": 4.5, "mean_longitudinal_optical_phonon_meV": 124}, "masses_of_one_band_and_valley_in_HSE06": {"electron": {"density_of_states": 0.49, "harmonic_mean": 0.49}, "hole": {"density_of_states": 4.2, "harmonic_mean": 3.0}}}, "notes_on_the_results": {"notes_with_values_in_HSE06_unless_they_name_another_method": ["This N_O–P_Si(-1) lies 0.84 eV above the lowest that was found at that charge, and so is metastable. The level between the two charges' lowest states is at 6.26 eV from the valence band's edge.", "N_O–P_Si(-1) is never the lowest charge (a negative U), by at least 0.97 eV: 0 and -2 are equal at 7.23 eV from the valence band's edge.", "In the search for starts this pair at -2 lay above its separated parts at every Fermi level, so there it isn't bound, and would last only while they can't move.", "A level that involves a strongly relaxed state can depend on the cell. "]}, "run_times": ["HSE06 relaxation and search for lower electronic states in our DFT code, 4 runs (144 atoms): 19 to 29 s each on one H100.", "HSE06 in our DFT code: both charges' relaxations, the points of both curves, and the searches for lower electronic states (144 atoms): 133 s on one H100.", "HSE06 relaxation of the perfect supercell, and band edges in the primitive cell, in our DFT code (144 atoms): 15 s on one H200.", "HSE06 electron–phonon couplings with the band edges in our DFT code (144 atoms): 116 s on one H100.", "DD-r²SCAN in our DFT code: both charges' relaxations, the points of both curves, and the searches for lower electronic states (144 atoms): 217 s on one H100.", "DD-r²SCAN relaxation of the perfect supercell, and band edges in the primitive cell, in our DFT code (144 atoms): 14 s on one H200.", "HISS in our DFT code: both charges' relaxations, the points of both curves, and the searches for lower electronic states (144 atoms): 180 s on one H100.", "HISS relaxation of the perfect supercell, and band edges in the primitive cell, in our DFT code (144 atoms): 24 s on one H200.", "r²SCAN in our DFT code: both charges' relaxations, the points of both curves, and the searches for lower electronic states (144 atoms): 637 s on 32 vCPUs (AMD EPYC 9755).", "r²SCAN relaxation of the perfect supercell, and band edges in the primitive cell, in our DFT code (144 atoms): 10 s on 32 vCPUs (AMD EPYC)."]}